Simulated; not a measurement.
{"formula": "Zr3PdIn4", "space_group": "P4/mmm", "property": "plasma frequency and Fermi velocity", "method": {"name": "r²SCAN", "program": "The DFT code and BoltzTraP2 26.3.1", "known_error": "In our tests on 28 metals, its plasma frequencies missed the measured ones by 13% in the median and were mostly too high, most of all in the magnets Fe and FeSn, at 1.7 and 2.6 times the measured."}, "notes": ["BoltzTraP2 interpolated the bands from 308 irreducible k-points. The sums over the Fermi surface are at 300 K, without spin–orbit coupling. The plasma frequency is Drude's, unscreened. All electrons are taken to have one mean free path λ, which isn't calculated. Correlations that make electrons heavier are left out."], "structure": {"cell": {"a": 3.184, "c": 16.431}, "sites": [["Zr", "1a", 0, 0, 0], ["Zr", "2g", 0, 0, 0.2672], ["Pd", "1b", 0, 0, 0.5], ["In", "2h", 0.5, 0.5, 0.1332], ["In", "2h", 0.5, 0.5, 0.397]], "relaxed_in": "r²SCAN", "starting_structure": "a calculated one from the Alexandria database"}, "values": {"plasma_frequency_eV": 4.2, "rms_fermi_velocity_1e5_m_per_s": 5.6, "resistivity_times_mean_free_path_1e-16_ohm_m2": 16.2, "lowest_plasma_frequency_eV": 3.58, "highest_plasma_frequency_eV": 4.49, "resistivity_times_mean_free_path_along_best_axis_1e-16_ohm_m2": 14.1, "resistivity_times_mean_free_path_along_worst_axis_1e-16_ohm_m2": 23.1}, "ground_state": {"method": "r²SCAN", "program": "dft", "energy_above_hull_meV_per_atom": 41, "magnetic_order": "none"}, "notes_on_the_results": {"notes": ["The plasma frequency is 4.49 eV in the ab plane and 3.58 along c, with a root mean square of 4.20. On their own k-mesh, these sums have 0.45 states per eV and atom at the Fermi level.", "The resistivity times λ is 14.1 × 10⁻¹⁶ Ω m² in the ab plane and 23.1 along c, with a harmonic mean of 16.2."]}, "run_times": {"this_property": ["r²SCAN single point with band energies, 2 runs (8 atoms, 288 k-points): 16 s (bands at 57 k-points) and 23 s (bands at 144 k-points) on 4 vCPUs (AMD EPYC).", "r²SCAN single point with band energies, 3 runs (8 atoms, 288 k-points): from 12 s to 15 s (both of those: bands at 320 k-points) on 16 vCPUs (AMD EPYC), summing to 40 s.", "BoltzTraP2, band interpolation and Boltzmann transport, 3 runs (8 atoms, 7 bands): from 4 s (57 irreducible k-points) to 7 s (308 irreducible k-points) on 4 vCPUs (AMD EPYC), summing to 16 s.", "Together these used 14 vCPU-minutes."]}}